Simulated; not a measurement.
{"formula": "C2H6O6Zn", "space_group": "P2_1/c", "property": "orbital make-up of the electronic states", "method": {"name": "r²SCAN+rVV10, with Löwdin's projections of the states", "program": "our DFT code", "known_error": "In our tests on 61 crystals, our DFT code and VASP agreed within 0.05 eV on a centre and 1 point on a share nine times in ten, but another choice of orbitals often changes a share by 10 to 60% of itself, and typically moves a centre by 0.1 eV, or by 0.3 for an early metal's d and 0.7 for a metal's p."}, "notes": ["Our DFT code projects the states on free atoms' orbitals, made orthogonal by Löwdin's method, and our own script averages over energy, so counts and shares are approximate.", "A shell's centre is the mean energy of the middle 80% of its filled states, over all its element's atoms, and its marks are the means around their 10% and 90% points. Its count includes its share of the bonds, so a formally empty shell has one too.", "What a shell has below the lowest energy that is counted, as in the 2s bands of N, O and F, is left out, so its count can be short.", "In our tests against measurement (in arXiv:1505.05245 and arXiv:2007.11150), r²SCAN put the d states of Zn and Cd 1.6 to 3.2 eV too high.", "Energies are from the valence-band top, and states are counted down to −12 eV, or −17 for Zn 3d. A shell may have gaps between its marks, so its centre is a mean and needn't be a level. Weight in a distant band can pull a mark far out, and the centre too.", "The shares of the highest filled and the lowest empty state are means over any states that are degenerate with them. Those within 0.3 eV can differ, since a flatter band nearby can outweigh that state.", "The rest of the states lies in shells that aren't named, such as most elements' outer s, or in no orbital, as between the atoms. Most metals' empty p shells aren't projected on, so their neighbours' counts and shares take in part of that weight.", "The remaining notes are on the crystal's structure and ground state.", "The gap in r²SCAN+rVV10 is typically 20 to 30% too narrow, by our tests."], "structure": {"cell": {"a": 8.564, "b": 6.955, "c": 9.286, "beta": 98.19}, "sites": [["Zn", "2a", 0, 0, 0], ["Zn", "2d", 0.5, 0, 0.5], ["H", "4e", 0.0356, 0.1543, 0.2719], ["H", "4e", 0.2044, 0.1027, 0.2316], ["H", "4e", 0.172, 0.0408, 0.6197], ["H", "4e", 0.2589, 0.6181, 0.4469], ["H", "4e", 0.2884, 0.1026, 0.9809], ["H", "4e", 0.4061, 0.7394, 0.7426], ["C", "4e", 0.1717, 0.6026, 0.07], ["C", "4e", 0.4771, 0.2043, 0.2135], ["O", "4e", 0.0615, 0.7152, 0.0886], ["O", "4e", 0.0949, 0.1296, 0.1901], ["O", "4e", 0.2173, 0.0122, 0.9225], ["O", "4e", 0.2827, 0.645, -0.0011], ["O", "4e", 0.4088, 0.406, 0.7914], ["O", "4e", 0.4181, 0.2449, 0.5871]], "relaxed_in": "r²SCAN+rVV10", "starting_structure": "a measured one from the Crystallography Open Database"}, "values": {"filled_shells": {"Zn 3d": {"electrons_per_atom": 10.0, "centre_eV": -3.65, "lower_mark_eV": -5.2, "upper_mark_eV": -1.7}, "H 1s": {"electrons_per_atom": 0.5, "centre_eV": -6.31, "lower_mark_eV": -9.3, "upper_mark_eV": -1.0}, "C 2p": {"electrons_per_atom": 2.0, "centre_eV": -6.01, "lower_mark_eV": -8.9, "upper_mark_eV": -3.6}, "O 2p": {"electrons_per_atom": 4.9, "centre_eV": -3.55, "lower_mark_eV": -7.6, "upper_mark_eV": -0.7}}, "shares_within_0.3_eV_of_the_valence_band_top_percent": {"O 2p": 76, "Zn 3d": 15, "H 1s": 5, "C 2p": 1, "the rest": 2}, "shares_within_0.3_eV_of_the_conduction_band_bottom_percent": {"C 2p": 56, "O 2p": 35, "H 1s": 2, "the rest": 8}, "shares_of_the_highest_filled_state_percent": {"O 2p": 77, "Zn 3d": 21, "the rest": 1}, "shares_of_the_lowest_empty_state_percent": {"C 2p": 55, "O 2p": 34, "H 1s": 2, "the rest": 10}}, "ground_state": {"method": "r²SCAN+rVV10", "program": "our DFT code", "energy_above_hull_meV_per_atom": 83, "magnetic_order": "none"}, "run_times": {"this_property": ["Our DFT code, r²SCAN+rVV10 single point with density of states (60 atoms, 36 k-points, 336-point k-mesh for the density of states): 1.9 min on 16 vCPUs (AMD EPYC)."]}}